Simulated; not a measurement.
{"formula": "KAgSe", "space_group": "P6_3/mmc", "property": "spin–orbit splittings at the band edges", "method": {"name": "r²SCAN with spin–orbit coupling", "program": "dft", "known_error": "In our tests on 11 semiconductors with no atom heavier than tellurium, r²SCAN's split-off energies were typically 5% under the measured ones (in Carrier and Wei, arXiv:cond-mat/0403409), while its gaps are usually too narrow, and its spin splittings have had only one test against measurement (Sakano et al., arXiv:1205.3005)."}, "notes": ["The bands, and so the gap, were made self-consistent with spin–orbit coupling, with no atom moved.", "The crystal has an inversion, which with time reversal keeps every level twofold, so no band's spins are split.", "The remaining notes are on the crystal's structure and ground state.", "r²SCAN+rVV10 puts Cu's and Ag's filled d levels too high, so such a compound's gap is typically 0.6 to 1.1 eV too narrow, and can close."], "values": {"r²SCAN_gap_without_the_coupling_eV": 0.62, "r²SCAN_gap_with_the_coupling_eV": 0.59, "valence_top_at": "Γ", "conduction_bottom_at": "Γ", "valence_spin_splitting_meV": 0, "valence_spin_splitting_coefficient_α_eV_Å": 0, "conduction_spin_splitting_meV": 0, "conduction_spin_splitting_coefficient_α_eV_Å": 0}, "structure": {"cell": {"a": 4.523, "c": 8.952}, "sites": [["K", "2a", 0, 0, 0], ["Ag", "2c", "1/3", "2/3", 0.25], ["Se", "2d", "1/3", "2/3", 0.75]], "relaxed_in": "r²SCAN+rVV10", "starting_structure": "a calculated one from the Alexandria database"}, "ground_state": {"method": "r²SCAN+rVV10", "program": "dft", "energy_above_hull_meV_per_atom": 0, "magnetic_order": "none"}, "notes_on_the_results": {"notes": ["Without the coupling, neither edge is a threefold level that lies clear of the other bands, so no split-off energy is given."]}, "run_times": {"this_property": ["r²SCAN single point, 2 runs (6 atoms): 5 s (75 k-points) and 9 s (320 k-points) on 4 vCPUs (Intel Xeon).", "r²SCAN single point with band energies, 2 runs (6 atoms, 196 k-points): 8 s (bands at 3 k-points) and 16 s (bands at 76 k-points) on 4 vCPUs (Intel Xeon).", "r²SCAN+SOC single point with band energies (6 atoms, 108 k-points, with a search for the band edges over many further k-points): 11 s on 16 vCPUs (Intel Xeon).", "Together these used 5.5 vCPU-minutes."]}}